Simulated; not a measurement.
{"formula": "EuFeOsP2", "space_group": "I-4m2", "property": "magnetic ground state among collinear orders", "method": {"name": "r²SCAN", "program": "dft", "known_error": "On metals of V to Ni other than oxides and halides in our tests, it told rightly whether a magnet has a net moment or is an antiferromagnet in 82 of 96, made strong magnets' net moments 14% too large on average, and gave moments to 13 of 22 that have no magnetic order. Its competing phases and elements may have used any of our builds. Put on one zero, their energies agreed within 0.13 meV per atom in nine of ten, but about one magnetic run in fifty ended in another state."}, "notes": ["The moments are spins alone, and a site's is that within a sphere whose radius is about 0.4 of its atom's shortest bond.", "The values with spin–orbit coupling rest on a further run, with no atom moved and the spins started along c. All the others leave it out.", "Plain r²SCAN's moments in the antiferromagnetic metals that we tested were about right where the measured ones are large, but 1 to 2 μB too high where those are about 2 μB or less. Plain r²SCAN also gives moments, small or large, to many metals that have no magnetic order.", "r²SCAN puts europium's filled 4f states too high, which often closes a gap."], "caution": "Some of these results are doubtful; see the notes after them.", "values": {"magnetic_order": "antiferromagnetic", "kind_of_order_is_decided_in_this_method": true, "net_moment_μB_per_formula_unit": 0.0, "site_moments_μB": {"Eu": [6.82, -6.82], "Fe": [2.03, -2.03], "Os": [0.04, -0.04]}, "with_spin_orbit": {"sizes_of_spin_moments_μB": {"Eu": 6.78, "Fe": 2.03}}, "without_it_on_the_same_k_points": {"sizes_of_spin_moments_μB": {"Eu": 6.82, "Fe": 2.03}}, "list_of_orders": [{"order": "the ground state's order (spins opposed in all of the Fe–Fe pairs at 3.84 Å, half at 6.44 Å, none of the Eu–Eu pairs at 3.84 Å and half of the Eu–Fe pairs at 3.49 Å)", "energy_meV_per_magnetic_atom": -52}, {"order": "spins opposed in all of the Fe–Fe pairs at 3.84 Å, half at 6.44 Å, all of the Eu–Eu pairs at 3.84 Å and half of the Eu–Fe pairs at 3.49 Å", "energy_meV_per_magnetic_atom": -43}, {"order": "parallel spins (1.5 μB on Fe)", "energy_meV_per_magnetic_atom": 0}, {"order": "Eu opposed to Fe (spins opposed in none of the Fe–Fe pairs at 3.84 Å, none at 6.44 Å, none of the Eu–Eu pairs at 3.84 Å and all of the Eu–Fe pairs at 3.49 Å) (1.5 μB on Fe)", "energy_meV_per_magnetic_atom": 13.5}]}, "structure": {"cell": {"a": 3.844, "c": 11.669}, "sites": [["Eu", "2a", 0, 0, 0], ["Fe", "2c", 0, 0.5, 0.25], ["Os", "2d", 0, 0.5, 0.75], ["P", "4e", 0, 0, 0.3586]], "relaxed_in": "r²SCAN", "starting_structure": "a calculated one from the Open Quantum Materials Database"}, "ground_state": {"method": "r²SCAN", "program": "dft", "energy_above_hull_meV_per_atom": 30}, "notes_on_the_results": {"notes": ["By their coarse meshes of k-points, the list's energies can be several meV off.", "The crystal's relaxation moved far from the starting structure.", "r²SCAN can make the volume of a compound of divalent Eu 5% too small. r²SCAN puts the magnetic metals Cr, Fe and Co too low in energy beside many of their compounds, so one that has been made can seem unstable, most of all where that element is among its competing phases.", "Fe spins are opposed in all of the Fe–Fe pairs at 3.84 Å and in none at 5.44 Å. Eu spins are parallel out to 5.44 Å, and opposed in all of the Eu–Eu pairs at 6.44 Å and in none at 7.69 Å.", "This is the lowest state found from 25 collinear starts. The list's distances and energies, per Eu or Fe atom, are from rougher runs with fewer k-points, on one structure close to the final one. With the two compared states relaxed and with the full k-points, this state lies 18.7 meV per Eu or Fe atom below the state that parallel spins led to. Some spins of a parallel start turned over by themselves, so there is no relaxed parallel state to compare with. The list leaves out further states, from +4.3 up.", "In its magnetic order, a distortion shifts atoms by up to 0.04 Å, which is averaged out in the structure that is given."]}}